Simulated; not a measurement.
{"formula": "Sr4Ru3O10", "space_group": "I4/mmm", "property": "magnetocrystalline anisotropy and orbital moments", "method": {"name": "r²SCAN with spin–orbit coupling, by second variation with a local stand-in for r²SCAN's exchange–correlation kernel in the spins' response", "program": "dft", "known_error": "On 20 ferromagnetic metals in our tests, given their measured structures and orders, it had the measured easy direction for 15 and the anisotropy constant within a factor of two for 10, but another order can reverse its sign."}, "notes": ["These values belong to the calculated collinear order, which may well not be the real one, and another order would have others.", "The finest k-mesh has 1,600 points, with 125 empty bands and a smearing of 0.1 eV.", "An element's sites are numbered as they come in the structure.", "The remaining notes are on the crystal's structure and ground state.", "Without a U, r²SCAN can turn an insulating oxide or halide with moments into a metal.", "r²SCAN can give a metal moments that are too large, or that the real one lacks, and can choose the wrong order."], "caution": "The crystal's structure or ground state is in some doubt; see the notes after the results.", "structure": {"cell": {"a": 3.929, "c": 28.294}, "sites": [["Sr", "4e", 0, 0, 0.2975], ["Sr", "4e", 0, 0, 0.4309], ["Ru", "2a", 0, 0, 0], ["Ru", "4e", 0, 0, 0.1407], ["O", "4c", 0, 0.5, 0], ["O", "4e", 0, 0, 0.0691], ["O", "4e", 0, 0, 0.2113], ["O", "8g", 0, 0.5, 0.1393]], "relaxed_in": "r²SCAN", "starting_structure": "a calculated one from the Alexandria database"}, "values": {"anisotropy_constant_MJ_per_m3": null}, "ground_state": {"method": "r²SCAN", "program": "dft", "energy_above_hull_meV_per_atom": 11, "magnetic_order": "ferromagnetic", "kind_of_order_is_decided_in_this_method": false}, "notes_on_the_results": {"notes": ["None of the figures below is given as a value, since it is an oxide or a halide that comes out as a metal, which is often false and then spoils the anisotropy.", "Spin–orbit coupling is added to the collinear state by second variation. In r²SCAN the spin moments within atomic spheres are Ru1 1.18, Ru2 1.08, O1 0.17, O2 0.18, O3 0.05, O4 0.18 μB. The net spin moment gives μ₀M = 0.32 T.", "The easy axis comes out as c. Spins at right angles to it, along a, cost 0.104 meV per magnetic atom more, so K = 0.229 MJ/m³, to within about 0.273 from the k-points and their smearing.", "Orbital moments within atomic spheres, in second variation, with the spins along c and then along a, and positive where parallel to the atom's spin: Ru1 0.004 and 0.010; Ru2 0.022 and 0.022; O1 0.006 and 0.004; O2 0.000 and 0.006; O3 0.002 and 0.003; O4 0.006 and 0.004 μB.", "The remaining notes are on the crystal's structure and ground state.", "The crystal lies 11 meV per atom above another structure of this formula, a measured one (COD 1531229) in space group Cmce.", "The magnetic order is undecided, since the lowest states are too close to rank with confidence.", "The ground state leaves out spin–orbit coupling, which is strong on Ru, and can change or remove the moments, and with them the order and any gap."]}, "run_times": {"this_property": ["r²SCAN single point with force-theorem magnetic anisotropy, 2 runs (17 atoms, 200 k-points, spin-polarised): 46 s and 1.7 min (1,600-point k-mesh for the non-self-consistent bands) on 16 vCPUs (AMD EPYC).", "pymatgen, Ewald sums of magnetic dipoles: 1 s on 4 vCPUs (AMD EPYC).", "Together these used 40 vCPU-minutes."]}}